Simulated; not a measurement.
{"formula": "Al2Ge2O7", "space_group": "C2/c", "property": "relaxed structure and formation energy", "method": {"name": "r²SCAN", "program": "dft", "known_error": "On oxides and halides in our tests, it missed measured formation enthalpies by 0.07 eV per atom and volumes by 1% on average. Its competing phases and elements may have used one too. Put on one zero, their energies agreed within 0.13 meV per atom in nine of ten, but about one magnetic run in fifty ended in another state."}, "notes": ["A learned potential took the relaxation's first steps, and DFT finished it. No distortion of lower symmetry was looked for, except any that an order of spins or orbitals brings, so the crystal may be unstable against one.", "The hull is built from a list of measured and predicted phases of these elements, in the same method. Most of those were relaxed by a learned potential and then loosely by DFT, which in a few left the potential's cell as it was.", "A label such as O1 counts that element's sites, in the structure's order.", "The formation energy is relative to fcc Al, diamond Ge and O₂ molecules.", "The gap in r²SCAN is typically 20 to 30% too narrow, by our tests."], "values": {"formation_energy_eV_per_atom": -2.476, "energy_above_hull_meV_per_atom": 28, "cohesive_energy_eV_per_atom": 5.64, "band_gap_eV": 4.43, "gap_is_direct": true, "least_direct_gap_eV": 4.43, "density_g_per_cm3": 4.1, "volume_Å3_per_atom": 11.46, "magnetic_order": "none", "dimensions_of_bonding": 3, "is_polar": false, "nearest_neighbours_Å": {"Ge–O": 1.7, "Al–O": 1.74}, "neighbours": {"Al": "5 O at 1.74 to 1.92 Å [AlO₅ trigonal bipyramid]", "Ge": "4 O (1 at 1.70, 1 at 1.74 and 2 at 1.77 Å) [GeO₄ tetrahedron, angles 105 to 115°]", "O1": "2 Ge at 1.74 Å (137° apart)", "O2": "1 Ge at 1.77 Å and 2 Al at 1.82 and 1.91 Å", "O3": "1 Ge at 1.77 Å and 2 Al at 1.83 and 1.92 Å", "O4": "1 Ge at 1.70 Å and 1 Al at 1.74 Å (Ge–O–Al 141°)"}, "shortest_distances_of_other_pairs_Å": {"Al–Al": 2.87, "Al–Ge": 3.22, "Ge–Ge": 3.25}, "lowest_mixture_of_other_formulas": [{"formula": "Al2GeO5", "space_group": "P-1", "share_of_atoms": 0.727, "formation_energy_eV_per_atom": -2.762, "structure_is_by_analogy": true}, {"formula": "GeO2", "space_group": "P4_2/mnm", "share_of_atoms": 0.273, "formation_energy_eV_per_atom": -1.818, "structure_is_from": "the Materials Project"}], "energy_above_that_mixture_meV_per_atom": 28}, "measured": ["Measured at an unlisted temperature: a = 7.132 Å, b = 7.741 Å, c = 9.702 Å and β = 110.62° (Agafonov et al., Journal of Solid State Chemistry, 1986; COD 1001676). The relaxed volume is 0.6% larger. In the measured cell, the relaxed fractional coordinates put every atom within 0.03 Å of its measured place.", "Measured: volume 11.39 Å³/atom (diffraction)."], "structure": {"cell": {"a": 7.159, "b": 7.742, "c": 9.716, "beta": 110.5}, "sites": [["Al", "8f", 0.1706, 0.0769, 0.4788], ["Ge", "8f", 0.2406, 0.2518, 0.7945], ["O", "4e", 0, 0.6657, 0.25], ["O", "8f", 0.1008, 0.0831, 0.1026], ["O", "8f", 0.2111, 0.2723, 0.3714], ["O", "8f", 0.2135, 0.4314, 0.1016]], "relaxed_in": "r²SCAN", "before_relaxation": {"source": "a measured one from the Crystallography Open Database", "space_group": "C2/c", "cell": {"a": 7.132, "b": 7.741, "c": 9.702, "beta": 110.62}, "sites": [["Al", "8f", 0.171, 0.0764, 0.4789], ["Ge", "8f", 0.2414, 0.2512, 0.7945], ["O", "4e", 0, 0.6694, 0.25], ["O", "8f", 0.1028, 0.0834, 0.1027], ["O", "8f", 0.2113, 0.2739, 0.3708], ["O", "8f", 0.2109, 0.431, 0.1018]]}}, "notes_on_the_results": {"notes": ["Through its 5 O, Al shares edges with 2 Al, and corners with 5 Ge. Through its 4 O, Ge shares corners with 5 Al and 1 Ge (Ge–O–Ge 137°).", "Learned potentials relaxed some other structures of this formula and put them higher, and DFT didn't calculate them. The nearest is in space group C2/m, and is estimated to lie about 90 meV per atom higher.", "The relaxed crystal is itself among the listed phases, one from the Materials Project, and the Materials Project or the COD lists a sample in its space group.", "No moments survive from a start with parallel spins.", "The band gap is direct, at Γ."]}, "run_times": {"relaxation_and_ground_state": ["r²SCAN single point, 2 runs (22 atoms): 13 s (45 k-points, spin-polarised) and 22 s (144 k-points) on 4 vCPUs.", "r²SCAN relaxation (22 atoms, 45 k-points, 5 steps): 28 s on 4 vCPUs (Intel Xeon).", "r²SCAN single point with band energies (22 atoms, 45 k-points, bands at 104 k-points): 22 s on 16 vCPUs (AMD EPYC).", "r²SCAN single point with band energies (22 atoms, 45 k-points, bands at 6 k-points): 6 s on 4 vCPUs (Intel Xeon 6975P-C).", "Together these used 10 vCPU-minutes."]}}